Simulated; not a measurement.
{"material": "amorphous Si₇₄La₁₆Ta₁₀ oxynitride with 35% N", "family": "silicate, aluminate and oxynitride glasses", "design": {"Al": 0, "Mg": 0, "Sr": 0, "La": 16, "Y": 0, "Sc": 0, "Ta": 10, "Ti": 0, "nitrogen": 35}, "nominal_atomic_percent": {"Si": 27.65, "La": 5.98, "Ta": 3.74, "O": 40.72, "N": 21.92}, "method": "A learned potential (a NEP fitted to r²SCAN) cooled 16 melts of about 402 atoms from 4035 K at 7 K/ps in LAMMPS. Anions were kept from pairing in the melts, and any percentage of N in the name is of the anions. The densities and neighbours are the potential's, at 300 K, over the 16 that stayed amorphous. The mean coordination counts the anions around a cation, which lie within 3.2 Å of La, 2.1 Å of Si and 2.6 Å of Ta, or 0.1 Å more for nitrogen. The neighbours are counted in the same way. The rest are means over small cells, which the potential quenched faster. r²SCAN in the DFT code relaxed the atoms without spin, in a cell whose volume the potential had set, and HSE06 was run on the result. A gap lies between a cell's highest filled and lowest empty levels at Γ, so tail and defect states count. The formation energy is from the elements' crystals and O₂ and N₂ molecules, with no correction. The quench is many orders of magnitude faster than any real melt's, and the glass has no hydrogen or pores, so a deposited film may be denser or lighter. This composition may crystallise, unmix or lose nitrogen when it is really melted.", "check_against_measurements": {"summary": "This method's density was compared with 56 measurements on bulk silicate, aluminate and oxynitride glasses, of which 23 were new after the potential's last refit. It was 4% low on average and 11% low at worst, in the only glass with Ta, and a change between two glasses was off by 3.7% (root mean square). Only one glass had Ti, and every one with nitrogen also had Mg, Sr, Sc, Y or La. The number density is the same quantity over the known mean mass, so it has the same errors. No deposited film was compared, and nor was any gap, formation energy or coordination number.", "properties": {"density": {"bar": "met", "least_change_taken_as_resolved": "8%"}, "number density": {"bar": "met", "least_change_taken_as_resolved": "8%"}}}, "density_g_per_cm3": {"mean": 3.924, "standard_error": 0.015}, "atoms_per_nm3": {"mean": 72.901, "standard_error": 0.272}, "mean_coordination": {"mean": 4.576, "standard_error": 0.013}, "formation_energy_ev_per_atom": {"mean": -2.303, "standard_error": 0.007}, "r2scan_gap_ev": {"mean": 3.186, "standard_error": 0.114}, "hse06_gap_ev": {"mean": 4.195, "standard_error": 0.132}, "each_glass_density_g_per_cm3": [3.929, 3.935, 3.96, 3.865, 3.835, 3.957, 3.95, 3.939, 3.937, 3.937, 3.933, 3.844, 3.801, 4.035, 3.966, 3.957], "neighbours": {"La": {"O": {"number": 4.857, "distance_angstrom": 2.587}, "N": {"number": 2.047, "distance_angstrom": 2.697}}, "Si": {"O": {"number": 2.269, "distance_angstrom": 1.646}, "N": {"number": 1.733, "distance_angstrom": 1.726}}, "Ta": {"O": {"number": 2.496, "distance_angstrom": 2.002}, "N": {"number": 2.608, "distance_angstrom": 2.036}}}, "small_cells": {"asked": 6, "relaxed": 6, "with_hse06": 6, "whose_relaxation_ended_early": 0, "with_crystalline_order": 0}, "run_times": ["a learned potential's quench at 7 K/ps in LAMMPS, 4 melts to a run, 4 runs (399 to 404 atoms): 3,889 to 4,733 s each on 4 vCPUs (AMD EPYC).", "a learned potential's quench of 6 small cells in LAMMPS (83 atoms): 269 s on 4 vCPUs (AMD EPYC).", "r²SCAN relaxation, 6 runs (78 to 83 atoms): 41 to 240 s each on 16 vCPUs (Intel Xeon).", "r²SCAN single point, 6 runs (78 to 83 atoms): 10 to 16 s each on 16 vCPUs (Intel Xeon).", "HSE06 single point, 6 runs (78 to 83 atoms): 21 to 34 s each on 16 vCPUs (Intel Xeon)."]}